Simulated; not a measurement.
{"formula": "RhNbO4", "space_group": "I4_1md", "property": "spin–orbit splittings at the band edges", "method": {"name": "r²SCAN with spin–orbit coupling", "program": "dft", "known_error": "In our tests on 11 semiconductors with no atom heavier than tellurium, r²SCAN's split-off energies were typically 5% under the measured ones (in Carrier and Wei, arXiv:cond-mat/0403409), while its gaps are usually too narrow, and its spin splittings have had only one test against measurement (Sakano et al., arXiv:1205.3005)."}, "notes": ["The bands, and so the gap, were made self-consistent with spin–orbit coupling, with no atom moved.", "Coordinates of k are in the reciprocal axes of the conventional cell.", "The remaining notes are on the crystal's structure and ground state.", "In our tests on compounds of Rh, Ir, Pd, Pt or Au with oxygen or a halogen, the gap in r²SCAN was typically 30 to 50% narrower than HSE06's, which may itself be too wide."], "caution": "The crystal's structure or ground state is in some doubt; see the notes after the results.", "structure": {"cell": {"a": 6.702, "c": 5.99}, "sites": [["Rh", "4a", 0, 0, 0], ["Nb", "4a", 0, 0, 0.4831], ["O", "8b", 0, 0.1955, 0.7423], ["O", "8b", 0, 0.2043, 0.2599]], "relaxed_in": "r²SCAN", "starting_structure": "a calculated one from the Materials Project"}, "values": {"r²SCAN_gap_without_the_coupling_eV": 1.23, "r²SCAN_gap_with_the_coupling_eV": 1.21, "valence_top_at": "near k = (0, 0, 0.67)", "conduction_bottom_at": "near k = (0.08, 0, 0.75)", "valence_spin_splitting_meV": 0, "conduction_spin_splitting_meV": 22}, "ground_state": {"method": "r²SCAN", "program": "dft", "energy_above_hull_meV_per_atom": 12, "magnetic_order": "none"}, "notes_on_the_results": {"notes": ["Without the coupling, neither edge is a threefold level that lies clear of the other bands, so no split-off energy is given.", "Spins at the valence edge: the band's two branches lie within 1 meV of each other. The edge is a valley away from the k-points at which time reversal makes them meet, so it has no linear coefficient. Of such points the band comes nearest to the edge at the zone-boundary point k = (0.5, 0.5, 0), 274 meV lower, near which its branches part by 2αk, with α of 0.30 eV Å along [1 1 0], 0.12 along [0 0 1], and next to nothing at right angles to both.", "Spins at the conduction edge: the band's two branches lie 22 meV apart. The edge is a valley away from the k-points at which time reversal makes them meet, so it has no linear coefficient. Of such points the band comes nearest to the edge at the zone-boundary point k = (0.5, 0.5, 0), 223 meV higher, near which its branches part by 2αk, with α of 0.27 eV Å along [1 1 0] and next to nothing across it.", "The remaining notes are on the crystal's structure and ground state.", "The crystal lies 12 meV per atom above another structure of this formula, one from our own calculations in space group P-42_1m."]}, "run_times": {"this_property": ["r²SCAN+SOC single point with band energies (12 atoms, 4×4×4 k-mesh, with a search for the band edges over many further k-points): 13 s on 16 vCPUs (AMD EPYC)."]}}